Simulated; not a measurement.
{"formula": "ErPd3S4", "space_group": "Pm-3n", "property": "band gap", "method": {"name": "HSE06, without phonons or spin–orbit coupling", "program": "our DFT code", "known_error": "In our tests HSE06 closed several narrow gaps, of up to 0.3 eV, and an optical one of 0.75 eV. A zero can also be false where the real crystal has a lower symmetry."}, "notes": ["The calculation keeps the crystal's symmetry, so it could miss a gap that needs orbitals or charges to order, or atoms to pair.", "The remaining notes are on the crystal's structure and ground state.", "Er is calculated as trivalent, with its 4f electrons held in the core, so their moment and levels are left out. Its PAW file is pslibrary's, regenerated with an added f projector that was set by agreement with VASP."], "values": {"band_gap_eV": 0.0}, "structure": {"cell": {"a": 6.651}, "sites": [["Er", "2a", 0, 0, 0], ["Pd", "6c", 0.25, 0, 0.5], ["S", "8e", 0.25, 0.25, 0.25]], "relaxed_in": "r²SCAN", "starting_structure": "a calculated one from the Materials Project"}, "ground_state": {"method": "r²SCAN", "program": "our DFT code", "energy_above_hull_meV_per_atom": 18, "band_gap_eV": 0.0, "magnetic_order_without_4f_moments": "none"}, "run_times": {"this_property": ["Our DFT code, HSE06 single point with band energies (16 atoms, 54 k-points, bands at 7 k-points): 2.7 min on 16 vCPUs (AMD EPYC).", "Our DFT code, HSE06 single point (16 atoms, 54 k-points): 40 s on 16 vCPUs (AMD EPYC).", "Together these used 54 vCPU-minutes."]}}